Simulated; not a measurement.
{"formula": "Na2TlCeBr6", "space_group": "R3", "property": "effective masses", "method": {"name": "r²SCAN+U without spin–orbit coupling or phonons, as the bare bands' conductivity masses, averaged over each edge's carriers at 300 K", "program": "The DFT code and BoltzTraP2 26.3.1"}, "notes": ["A carrier's mass is the harmonic mean over directions.", "The distance to the next band is the least at one k-point, among the states within 0.1 eV of the edge.", "A density-of-states mass is that of one band with both spins which would hold as many carriers.", "Spin–orbit coupling on its heavy atoms can change the masses markedly.", "The moments are held in their order, which a real crystal may have lost at 300 K. Another order, even of nearly the same energy, can halve or double a heavy mass.", "Values are capped at 50 mₑ. A heavier mass is only rough, and the interpolation's noise can make it far too light.", "These masses can depend strongly on the U, and with the same U two codes differed by a quarter in one of our tests. Real carriers in such a crystal may hop as small polarons, which are left out.", "Coordinates of k are in the reciprocal axes of the conventional cell.", "The remaining notes are on the crystal's structure and ground state.", "In our tests on UO₂, CeO₂ and CeF₃, the gap in r²SCAN+U was about 1 to 3 eV too narrow (against the measured gaps in Chen and Kaltsoyannis, J. Phys. Chem. C 126, 11426, 2022; Lukens et al., Chemical Science, 2023; and Itoh et al., Journal of Luminescence, 2009).", "r²SCAN+U can choose the wrong magnetic order, or give one to a crystal that really has none."], "caution": "Some of these results are doubtful; see the notes after them.", "structure": {"cell": {"a": 7.614, "c": 20.669}, "sites": [["Na", "3a", 0, 0, 0], ["Na", "3a", 0, 0, 0.4874], ["Tl", "3a", 0, 0, 0.1991], ["Ce", "3a", 0, 0, 0.6818], ["Br", "9b", 0.0109, 0.3412, 0.7513], ["Br", "9b", 0.0177, 0.6123, 0.2558]], "relaxed_in": "r²SCAN+U (U = 1 eV on Ce)", "starting_structure": "a calculated one from the Alexandria database"}, "values": {"electron_mass_mₑ": "over 50", "electron_masses_by_direction_mₑ": {"in the ab plane": "over 50", "along c": "over 50"}, "electron_density_of_states_mass_mₑ": 34, "effective_density_of_conduction_states_at_300_K_per_cm3": 5e+21, "conduction_bottom_at": "zone-boundary point k = (0, 0.5, 1)", "distance_to_the_next_conduction_band_of_its_spin_eV": 0.0, "distance_to_the_conduction_bottom_of_the_other_spin_eV": 0.85, "hole_mass_mₑ": "over 50", "hole_masses_by_direction_mₑ": {"in the ab plane": "over 50", "along c": "over 50"}, "hole_density_of_states_mass_mₑ": 23, "effective_density_of_valence_states_at_300_K_per_cm3": 2.7e+21, "valence_top_at": "Γ", "distance_to_the_next_valence_band_of_its_spin_eV": 0.8, "distance_to_the_valence_top_of_the_other_spin_eV": 0.79}, "ground_state": {"method": "r²SCAN+U", "program": "dft", "energy_above_hull_meV_per_atom": 33, "magnetic_order": "ferromagnetic", "kind_of_order_is_decided_in_this_method": false}, "notes_on_the_results": {"notes": ["Electrons, whose edge lies at the zone-boundary point k = (0, 0.5, 1): 350 mₑ in the ab plane and 290 along c, with a harmonic mean of 330. Their density-of-states mass, that of one band with both spins which would hold as many carriers as all their valleys do, is 33.9 mₑ. At the edge's own wavevector, the next band of its spin lies 0.01 eV higher. Among the states within 0.1 eV of the edge, that vertical distance falls to zero. The other spin's edge lies about 0.85 eV higher.", "The valence band comes within 0.02 eV of its top at the zone-boundary point k = (0, 0.5, 1) too.", "Holes, whose edge lies at Γ: 17000 mₑ in the ab plane and 11000 along c, with a harmonic mean of 14000. Their band comes within 0.02 eV of that edge at the zone-boundary point k = (0, 0.5, 1), where the gap counts as direct. Their density-of-states mass, that of one band with both spins which would hold as many carriers as all their valleys do, is 22.8 mₑ. At the edge's own wavevector, the next band of its spin lies 0.91 eV lower. Among the states within 0.1 eV of the edge, that vertical distance falls to about 0.80 eV. The other spin's edge lies about 0.79 eV lower.", "HSE06 puts the conduction bottom at zone-boundary point k = (0, 0, 1.5), so the electrons' masses may differ from these.", "HSE06 puts the valence top at zone-boundary point k = (0, 0, 1.5), so the holes' masses may differ from these.", "The gap of these bands, 2.14 eV, is well under HSE06's, 4.56, so their edges may be other states than the real ones, or have other shapes.", "The conduction band may be cerium's 4f, which r²SCAN misplaces.", "The interpolation failed our checks on a uniform k-mesh of 196 points, so these masses are from one of 432, with any finer points near the band edges.", "The remaining notes are on the crystal's structure and ground state.", "The magnetic order is undecided, since the lowest states are too close to rank with confidence. The spins lie 7.6 Å or more apart and hardly couple, so they would be paramagnetic at all but the lowest temperatures."], "on_the_method": {"known_error": "We have no test on magnets or on bands as narrow as its electrons' and holes', whose masses depend strongly on the functional and the U, and whose real carriers often hop as small polarons."}}, "run_times": {"this_property": ["r²SCAN+U single point with band energies, 10 runs (10 atoms, 128 k-points, spin-polarised): from 44 s (bands at 2 k-points) to 2.9 min (bands at 320 k-points) on 16 vCPUs (Intel Xeon), summing to 15 min.", "BoltzTraP2, band interpolation and Boltzmann transport, 2 runs (10 atoms, 4 bands): 3 s (35 irreducible k-points) and 3 s (74 irreducible k-points) on 4 vCPUs (Intel Xeon).", "Together these used 3.9 vCPU-hours."]}}